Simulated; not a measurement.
{"formula": "Sr2FeGeO6", "space_group": "Fm-3m", "property": "plasma frequency and Fermi velocity", "method": {"name": "r²SCAN+U (U = 2.5 eV on Fe)", "program": "The DFT code and BoltzTraP2 26.3.1", "known_error": "In our tests on 28 metals, its plasma frequencies missed the measured ones by 13% in the median and were mostly too high, most of all in the magnets Fe and FeSn, at 1.7 and 2.6 times the measured."}, "notes": ["BoltzTraP2 interpolated the bands from 72 irreducible k-points. The sums over the Fermi surface are at 300 K, without spin–orbit coupling. The plasma frequency is Drude's, unscreened. All electrons are taken to have one mean free path λ, which isn't calculated. Correlations that make electrons heavier are left out.", "These figures depend on the U, and this method can leave a real Mott insulator metallic.", "These are the figures of the magnetic order that is given, and can change much with that order.", "The remaining notes are on the crystal's structure and ground state.", "r²SCAN+U can choose the wrong magnetic order, or give one to a crystal that really has none."], "caution": "The crystal's structure or ground state is in some doubt; see the notes after the results.", "structure": {"cell": {"a": 7.683}, "sites": [["Sr", "8c", 0.25, 0.25, 0.25], ["Fe", "4a", 0, 0, 0], ["Ge", "4b", 0.5, 0.5, 0.5], ["O", "24e", 0.2535, 0, 0]], "relaxed_in": "r²SCAN+U (U = 2.5 eV on Fe)", "starting_structure": "a calculated one from the Alexandria database"}, "values": {"plasma_frequency_eV": 1.94, "rms_fermi_velocity_1e5_m_per_s": 2.04, "resistivity_times_mean_free_path_1e-16_ohm_m2": 31.6, "spin_polarisation_of_current_percent": 82}, "ground_state": {"method": "r²SCAN+U", "program": "dft", "energy_above_hull_meV_per_atom": 67, "magnetic_order": "ferromagnetic"}, "notes_on_the_results": {"notes": ["The mean plasma frequency is 1.85 eV for the majority spin and 0.58 eV for the minority spin, which add in squares. In these sums the two spins have 0.29 and 0.10 states per eV and atom, with root-mean-square velocities of 2.27 and 1.18 × 10⁵ m/s. With one relaxation time, the current's spin polarisation is 82%, in favour of the majority spin.", "The remaining notes are on the crystal's structure and ground state.", "The crystal comes out as a metal with its U, which suits insulators: a U favours moments, and an order of charges or orbitals that would open a gap can be missed."]}, "run_times": {"this_property": ["r²SCAN+U single point with band energies (10 atoms, 1,024 k-points, bands at 35 k-points, spin-polarised): 20 s on 4 vCPUs (AMD EPYC).", "r²SCAN+U single point with band energies, 2 runs (10 atoms, 1,024 k-points, spin-polarised): 10 s (bands at 72 k-points) and 17 s (bands at 320 k-points) on 16 vCPUs (AMD EPYC).", "BoltzTraP2, band interpolation and Boltzmann transport, 2 runs (10 atoms, 8 bands): 6 s (35 irreducible k-points) and 7 s (72 irreducible k-points) on 4 vCPUs (AMD EPYC).", "Together these used 9.4 vCPU-minutes."]}}